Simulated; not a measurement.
{"formula": "KEuGeS4", "space_group": "P2_1", "property": "an insulator's band gap by Slater's half-occupation idea, a semilocal stand-in for GW", "method": {"name": "the DFT-1/2 method, starting from the crystal as relaxed in r²SCAN+rVV10", "program": "VASP 6.6.1; Quantum ESPRESSO 7.5 for the free atoms' tabulated potentials", "run_in": "PBEsol-1/2", "in_general": "Ferreira, Marques and Teles's method (2008) adds to PBEsol the change in an atom's potential on losing half an electron, cut off to give the widest gap. It is self-consistent, without spin–orbit coupling. Against Tran and Blaha's measured gaps (2017), ours average 0.3 eV too wide for 32 semiconductors (at worst 1.0), and too narrow for five wide-gap oxides (0.5), seven wide-gap halides (1.0), and copper(I) oxide and halides (0.9). Quantum ESPRESSO's atomic code gives that change in the potential, and VASP the levels. Our own scripts trim the change, add it to the PAW data, choose the shells and radii, and find the band edges.", "caveats": ["The method is poor for magnets. In our tests the gaps of Fe₂O₃, MnO and NiO lay 0.6, 1.6 and 3.3 eV under the measured ones, Cr₂O₃'s wasn't widened, and CoO's and EuO's stayed closed. Both spins have the same correction here, but Doumont, Tran and Blaha (2019) did little better on the first five with one that depends on the spin. It can also err the other way: ferromagnetic GdN got a least direct gap of 1.9 eV, for a measured optical gap of 0.9 (Trodahl et al., 2007).", "The ground state's runs didn't search the filling of the open d or f shell, so a state of lower energy, perhaps with a gap, may have been missed.", "Its base functional and its rule for d shells were kept here partly because the alternatives overshot measured gaps further, and this crystal may have been among those compared."]}, "notes": ["The method is poor for magnets. In our tests the gaps of Fe₂O₃, MnO and NiO lay 0.6, 1.6 and 3.3 eV under the measured ones, Cr₂O₃'s wasn't widened, and CoO's and EuO's stayed closed. Both spins have the same correction here, but Doumont, Tran and Blaha (2019) did little better on the first five with one that depends on the spin. It can also err the other way: ferromagnetic GdN got a least direct gap of 1.9 eV, for a measured optical gap of 0.9 (Trodahl et al., 2007)."], "caution": "Some of these results are doubtful; see the notes after them.", "structure": {"cell": {"a": 6.617, "b": 6.665, "c": 8.522, "beta": 107.71}, "sites": [["K", "2a", 0.2359, 0, 0.4363], ["Eu", "2a", 0.2657, 0.9743, 0.9426], ["Ge", "2a", 0.2807, 0.5188, 0.1831], ["S", "2a", 0.0742, 0.5726, 0.9283], ["S", "2a", 0.0844, 0.5243, 0.3478], ["S", "2a", 0.4739, 0.2568, 0.7704], ["S", "2a", 0.4786, 0.246, 0.212]], "relaxed_in": "r²SCAN+rVV10", "starting_structure": "a measured one from the Crystallography Open Database"}, "values": {"band_gap_in_PBEsol-1/2_in_eV": 0, "excess_of_the_least_direct_gap_over_the_band_gap_in_PBEsol-1/2_in_eV": null}, "notes_on_the_results": {"notes": ["Band gap in PBEsol-1/2, by VASP, on the structure and in the magnetic order that r²SCAN+rVV10 gave: none, or under 0.05 eV, as the valence and conduction bands touch or nearly do. It began from free atoms with the ground state's moments, so a shell that has a choice of orbitals may have filled others than the ground state's.", "In plain PBEsol, the valence top's projection on the atoms' orbitals is 73% Eu f and 25% S p. Several sets of shells were tried. Of those that ended with their shells at the top, this one gave the widest gap. Half an electron was taken from S 3p.", "The radius was scanned on a coarser k-mesh, where plain PBEsol gives no gap, and its bands overlap by at least 0.11 eV. With S 3p's potential cut off at any of 9 radii from 0.45 to 2.94 Å, there is no gap.", "With the correction, the projection is 83% Eu f and 16% S p at the valence top, and 85% Eu f and 14% S p at the conduction bottom. Both edges have much Eu f in them. The correction lowers all of a shell's orbitals alike, so the method is unreliable for such a gap.", "Band gap in r²SCAN+rVV10 itself, by our DFT code in the ground state: none, as the valence and conduction bands overlap, by at least 0.07 eV.", "Moments within atomic spheres in PBEsol-1/2: Eu 6.19 μB (r²SCAN+rVV10 has 6.35)."], "on_the_method": {"caveats": ["Band gap in PBEsol-1/2, by VASP, on the structure and in the magnetic order that r²SCAN+rVV10 gave: none, or under 0.05 eV, as the valence and conduction bands touch or nearly do. It began from free atoms with the ground state's moments, so a shell that has a choice of orbitals may have filled others than the ground state's.", "With the correction, the projection is 83% Eu f and 16% S p at the valence top, and 85% Eu f and 14% S p at the conduction bottom. Both edges have much Eu f in them. The correction lowers all of a shell's orbitals alike, so the method is unreliable for such a gap."]}}, "run_times": {"this_calculation": ["VASP, PBEsol-1/2 ground state and band-edge search, with the coarser runs that choose the correction (14 atoms, 72 k-points, spin-polarised): 1.7 h on 16 vCPUs (Intel Xeon)."]}}